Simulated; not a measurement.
{"formula": "Fe3Al", "space_group": "R-3m", "property": "orbital make-up of the electronic states", "method": {"name": "r²SCAN, with Löwdin's projections of the states", "program": "our DFT code", "known_error": "In our tests on 61 crystals, our DFT code and VASP agreed within 0.05 eV on a centre and 1 point on a share nine times in ten, but another choice of orbitals often changes a share by 10 to 60% of itself, and typically moves a centre by 0.1 eV, or by 0.3 for an early metal's d and 0.7 for a metal's p."}, "notes": ["Our DFT code projects the states on free atoms' orbitals, made orthogonal by Löwdin's method, and our own script averages over energy, so counts and shares are approximate.", "A shell's centre is the mean energy of the middle 80% of its filled states, over all its element's atoms, and its marks are the means around their 10% and 90% points. Its count includes its share of the bonds, so a formally empty shell has one too.", "Energies are from the Fermi level, and states are counted down to −12 eV, or −17 for Al 3p. A shell may have gaps between its marks, so its centre is a mean and needn't be a level. Weight in a distant band can pull a mark far out, and the centre too.", "Densities of states are of both spins, and are converged to about 5%, except beside narrow peaks and in dips. Those at the Fermi level are averaged over about 0.1 eV, so beside a steep edge they take in its tail.", "The rest of the states lies in shells that aren't named, such as most elements' outer s, or in no orbital, as between the atoms. Most metals' empty p shells aren't projected on, so their neighbours' counts and shares take in part of that weight.", "The remaining notes are on the crystal's structure and ground state.", "r²SCAN puts the magnetic metals Cr, Fe and Co too low in energy beside many of their compounds, so one that has been made can seem unstable, most of all where that element is among its competing phases.", "r²SCAN can give a metal moments that are too large, or that the real one lacks, and can choose the wrong order."], "caution": "The crystal's structure or ground state is in some doubt; see the notes after the results.", "structure": {"cell": {"a": 8.214, "c": 2.521}, "sites": [["Fe", "9d", 0.5, 0, 0.5], ["Al", "3b", 0, 0, 0.5]], "relaxed_in": "r²SCAN", "starting_structure": "a calculated one from the Alexandria database"}, "values": {"filled_shells": {"Fe 3d": {"electrons_per_atom": 6.8, "centre_eV": -2.6, "lower_mark_eV": -4.6, "upper_mark_eV": -0.9}, "Al 3p": {"electrons_per_atom": 2.7, "centre_eV": -4.14, "lower_mark_eV": -7.3, "upper_mark_eV": -1.2}}, "states_at_the_fermi_level_per_eV_per_atom": 0.45, "mean_states_per_eV_per_atom_in_ranges_from_the_fermi_level": {"−1.5 to 0 eV": 0.91, "−0.3 to 0 eV": 0.43, "0 to 0.3 eV": 0.42, "0 to 1.5 eV": 0.58}, "shares_at_the_fermi_level_percent": {"Fe 3d": 76, "Al 3p": 11, "the rest": 13}, "states_at_the_fermi_level_per_eV_per_atom_of_its_element": {"Fe 3d": 0.46, "Al 3p": 0.2}}, "ground_state": {"method": "r²SCAN", "program": "our DFT code", "energy_above_hull_meV_per_atom": 56, "magnetic_order": "ferromagnetic"}, "notes_on_the_results": {"notes": ["Within 1.5 eV of the Fermi level the density of states, per eV and atom and averaged over about 0.1 eV, is highest (1.40) at −1.30 eV. Within 1.5 eV of the Fermi level it is lowest (0.40) at +0.20 eV.", "The remaining notes are on the crystal's structure and ground state.", "The crystal lies 56 meV per atom above another structure of this formula, one from our own calculations in space group R-3m too but with its atoms arranged differently.", "Another structure of this formula, one from the Materials Project in space group Fm-3m, lies 10 meV per atom below the crystal."]}, "run_times": {"this_property": ["Our DFT code, r²SCAN single point with density of states (4 atoms, 15×15×15 k-mesh, 27×27×27 k-mesh for the density of states, spin-polarised): 22 s on 16 vCPUs (AMD EPYC)."]}}